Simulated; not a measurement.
{"series": "on α-cristobalite SiO₂(101) with 4.9 single silanols per nm²: first SiH₃(NiPr₂) binds at O–H and loses NiPr₂ as HNiPr₂; and in this step H₂O replaces the grafted group's H with OH, releasing H₂, with or without a helper, whose own adsorption counts in energies from the gas", "what_changes": "the helping molecule", "about": "These values are gathered from the members' own records, and the series may have further members that aren't given here. A pair of members is compared in the methods that have both. The methods disagree on it if two put it in opposite orders, each by more than any stated margin, and it's otherwise too close to tell if one is within that margin. Signs are counted likewise. A percentage is null where the mean size is within the margin. Agreement between methods doesn't show that they're right.", "quantities": [{"quantity": "the barrier from the lowest earlier minimum on the surface to the saddle, in eV", "methods_and_checks": ["Plane-wave PAW DFT on slabs in the DFT code, with no zero-point terms. A learned potential proposed the structures, r²SCAN+rVV10 converged them, and any other method is a single point on those. This sort of step missed our check against measurements. Against 4 measured apparent activation energies, of silanes with silica's OH and of water with Al–CH₃, with zero-point terms added, r²SCAN+rVV10 was off by 0.27 eV on average (31% of their mean size), and too low in 2. On the same structures the error was 0.26 eV (30%) in HSE06-D3(BJ), 0.28 eV (33%) in rev-vdW-DF2, 0.48 eV (56%) in RPBE. Of 5 differences over 0.3 eV between those cases, r²SCAN+rVV10 had the right sign in 3, and was off by 0.45 eV (55%) on average. One reference was measured in supercritical CO₂, and one is our slope through two measured rates. No barrier of a metal precursor, or on a nitride, was checked. As a rough test of energies, one molecule's ligand exchanges in r²SCAN+rVV10 released this share of a whole cycle's measured heat, which includes the film's condensation: 72% for Al₂O₃. RPBE has no dispersion term, so can put a state that dispersion binds, as it does a large adsorbed molecule, far too high. The methods' agreement is therefore also counted without it. A value “on a cluster” is a hybrid's on the slab, corrected to the named method on a cluster that is cut from it, and so isn't independent of that hybrid's."], "members": [{"member": "none", "r²SCAN+rVV10": 1.2, "CCSD(T) on a cluster": 1.55, "HSE06-D3(BJ)": 1.34, "rev-vdW-DF2": 1.24, "RPBE": 1.51, "ωB97M-V": 1.5}, {"member": "one H₂O from the gas, which passes the proton on", "note": "Its own record lists a doubt.", "r²SCAN+rVV10": 1.27, "CCSD(T) on a cluster": 1.55, "HSE06-D3(BJ)": 1.35, "rev-vdW-DF2": 1.27, "RPBE": 1.4, "ωB97M-V": 1.45}], "agreement": {"margin": 0.03, "all methods but CCSD(T) on a cluster and RPBE": {"on_each_member's_sign": {"agree": 2, "disagree": 0}, "on_each_pair's_order": {"agree": 0, "disagree": 1}}, "all methods": {"on_each_member's_sign": {"agree": 2, "disagree": 0}, "on_each_pair's_order": {"agree": 0, "disagree": 1}}, "HSE06-D3(BJ) against r²SCAN+rVV10": {"on_each_member's_sign": {"agree": 2, "disagree": 0}, "on_each_pair's_order": {"agree": 0, "disagree": 0, "too_close_to_tell": 1}, "mean_difference": 0.11, "mean_absolute_difference_as_percent_of_the_mean_size": 8.9, "mean_absolute_difference_in_changes_between_members_as_percent_of_their_mean_size": 85.7}, "rev-vdW-DF2 against r²SCAN+rVV10": {"on_each_member's_sign": {"agree": 2, "disagree": 0}, "on_each_pair's_order": {"agree": 0, "disagree": 0, "too_close_to_tell": 1}, "mean_difference": 0.02, "mean_absolute_difference_as_percent_of_the_mean_size": 1.6, "mean_absolute_difference_in_changes_between_members_as_percent_of_their_mean_size": 57.1}, "ωB97M-V against r²SCAN+rVV10": {"on_each_member's_sign": {"agree": 2, "disagree": 0}, "on_each_pair's_order": {"agree": 0, "disagree": 1}, "mean_difference": 0.24, "mean_absolute_difference_as_percent_of_the_mean_size": 19.4, "mean_absolute_difference_in_changes_between_members_as_percent_of_their_mean_size": 171.4}, "CCSD(T) on a cluster against r²SCAN+rVV10": {"on_each_member's_sign": {"agree": 2, "disagree": 0}, "on_each_pair's_order": {"agree": 0, "disagree": 0, "too_close_to_tell": 1}, "mean_difference": 0.315, "mean_absolute_difference_as_percent_of_the_mean_size": 25.5, "mean_absolute_difference_in_changes_between_members_as_percent_of_their_mean_size": 100.0}, "RPBE against r²SCAN+rVV10": {"on_each_member's_sign": {"agree": 2, "disagree": 0}, "on_each_pair's_order": {"agree": 0, "disagree": 1}, "mean_difference": 0.22, "mean_absolute_difference_as_percent_of_the_mean_size": 17.8, "mean_absolute_difference_in_changes_between_members_as_percent_of_their_mean_size": 257.1}}}, {"quantity": "the largest rise on the whole way from the reactants to the products, any desorption included, in eV", "methods_and_checks": ["Plane-wave PAW DFT on slabs in the DFT code, with no zero-point terms. A learned potential proposed the structures, r²SCAN+rVV10 converged them, and any other method is a single point on those. This sort of step missed our check against measurements. Against 4 measured apparent activation energies, of silanes with silica's OH and of water with Al–CH₃, with zero-point terms added, r²SCAN+rVV10 was off by 0.27 eV on average (31% of their mean size), and too low in 2. On the same structures the error was 0.26 eV (30%) in HSE06-D3(BJ), 0.28 eV (33%) in rev-vdW-DF2, 0.48 eV (56%) in RPBE. Of 5 differences over 0.3 eV between those cases, r²SCAN+rVV10 had the right sign in 3, and was off by 0.45 eV (55%) on average. One reference was measured in supercritical CO₂, and one is our slope through two measured rates. No barrier of a metal precursor, or on a nitride, was checked. As a rough test of energies, one molecule's ligand exchanges in r²SCAN+rVV10 released this share of a whole cycle's measured heat, which includes the film's condensation: 72% for Al₂O₃. RPBE has no dispersion term, so can put a state that dispersion binds, as it does a large adsorbed molecule, far too high. The methods' agreement is therefore also counted without it. A value “on a cluster” is a hybrid's on the slab, corrected to the named method on a cluster that is cut from it, and so isn't independent of that hybrid's."], "members": [{"member": "none", "r²SCAN+rVV10": 1.2, "CCSD(T) on a cluster": 1.55, "HSE06-D3(BJ)": 1.34, "rev-vdW-DF2": 1.24, "RPBE": 1.51, "ωB97M-V": 1.5}, {"member": "one H₂O from the gas, which passes the proton on", "note": "Its own record lists a doubt.", "r²SCAN+rVV10": 1.27, "CCSD(T) on a cluster": 1.55, "HSE06-D3(BJ)": 1.35, "rev-vdW-DF2": 1.27, "RPBE": 1.4, "ωB97M-V": 1.45}], "agreement": {"margin": 0.03, "all methods but CCSD(T) on a cluster and RPBE": {"on_each_member's_sign": {"agree": 2, "disagree": 0}, "on_each_pair's_order": {"agree": 0, "disagree": 1}}, "all methods": {"on_each_member's_sign": {"agree": 2, "disagree": 0}, "on_each_pair's_order": {"agree": 0, "disagree": 1}}, "HSE06-D3(BJ) against r²SCAN+rVV10": {"on_each_member's_sign": {"agree": 2, "disagree": 0}, "on_each_pair's_order": {"agree": 0, "disagree": 0, "too_close_to_tell": 1}, "mean_difference": 0.11, "mean_absolute_difference_as_percent_of_the_mean_size": 8.9, "mean_absolute_difference_in_changes_between_members_as_percent_of_their_mean_size": 85.7}, "rev-vdW-DF2 against r²SCAN+rVV10": {"on_each_member's_sign": {"agree": 2, "disagree": 0}, "on_each_pair's_order": {"agree": 0, "disagree": 0, "too_close_to_tell": 1}, "mean_difference": 0.02, "mean_absolute_difference_as_percent_of_the_mean_size": 1.6, "mean_absolute_difference_in_changes_between_members_as_percent_of_their_mean_size": 57.1}, "ωB97M-V against r²SCAN+rVV10": {"on_each_member's_sign": {"agree": 2, "disagree": 0}, "on_each_pair's_order": {"agree": 0, "disagree": 1}, "mean_difference": 0.24, "mean_absolute_difference_as_percent_of_the_mean_size": 19.4, "mean_absolute_difference_in_changes_between_members_as_percent_of_their_mean_size": 171.4}, "CCSD(T) on a cluster against r²SCAN+rVV10": {"on_each_member's_sign": {"agree": 2, "disagree": 0}, "on_each_pair's_order": {"agree": 0, "disagree": 0, "too_close_to_tell": 1}, "mean_difference": 0.315, "mean_absolute_difference_as_percent_of_the_mean_size": 25.5, "mean_absolute_difference_in_changes_between_members_as_percent_of_their_mean_size": 100.0}, "RPBE against r²SCAN+rVV10": {"on_each_member's_sign": {"agree": 2, "disagree": 0}, "on_each_pair's_order": {"agree": 0, "disagree": 1}, "mean_difference": 0.22, "mean_absolute_difference_as_percent_of_the_mean_size": 17.8, "mean_absolute_difference_in_changes_between_members_as_percent_of_their_mean_size": 257.1}}}, {"quantity": "the saddle's energy from the gas, in eV", "methods_and_checks": ["Plane-wave PAW DFT on slabs in the DFT code, with no zero-point terms. A learned potential proposed the structures, r²SCAN+rVV10 converged them, and any other method is a single point on those. This sort of step missed our check against measurements. Against 4 measured apparent activation energies, of silanes with silica's OH and of water with Al–CH₃, with zero-point terms added, r²SCAN+rVV10 was off by 0.27 eV on average (31% of their mean size), and too low in 2. On the same structures the error was 0.26 eV (30%) in HSE06-D3(BJ), 0.28 eV (33%) in rev-vdW-DF2, 0.48 eV (56%) in RPBE. Of 5 differences over 0.3 eV between those cases, r²SCAN+rVV10 had the right sign in 3, and was off by 0.45 eV (55%) on average. One reference was measured in supercritical CO₂, and one is our slope through two measured rates. No barrier of a metal precursor, or on a nitride, was checked. As a rough test of energies, one molecule's ligand exchanges in r²SCAN+rVV10 released this share of a whole cycle's measured heat, which includes the film's condensation: 72% for Al₂O₃. RPBE has no dispersion term, so can put a state that dispersion binds, as it does a large adsorbed molecule, far too high. The methods' agreement is therefore also counted without it. A value “on a cluster” is a hybrid's on the slab, corrected to the named method on a cluster that is cut from it, and so isn't independent of that hybrid's."], "members": [{"member": "none", "r²SCAN+rVV10": 0.49, "CCSD(T) on a cluster": 0.91, "HSE06-D3(BJ)": 0.64, "rev-vdW-DF2": 0.57, "RPBE": 1.13, "ωB97M-V": 0.85}, {"member": "one H₂O from the gas, which passes the proton on", "note": "Its own record lists a doubt.", "r²SCAN+rVV10": -0.17, "CCSD(T) on a cluster": 0.27, "HSE06-D3(BJ)": -0.02, "rev-vdW-DF2": -0.03, "RPBE": 0.74, "ωB97M-V": 0.17}], "agreement": {"margin": 0.03, "all methods but CCSD(T) on a cluster and RPBE": {"on_each_member's_sign": {"agree": 1, "disagree": 1}, "on_each_pair's_order": {"agree": 1, "disagree": 0}}, "all methods": {"on_each_member's_sign": {"agree": 1, "disagree": 1}, "on_each_pair's_order": {"agree": 1, "disagree": 0}}, "HSE06-D3(BJ) against r²SCAN+rVV10": {"on_each_member's_sign": {"agree": 1, "disagree": 0, "too_close_to_tell": 1}, "on_each_pair's_order": {"agree": 1, "disagree": 0}, "mean_difference": 0.15, "mean_absolute_difference_as_percent_of_the_mean_size": 45.5, "mean_absolute_difference_in_changes_between_members_as_percent_of_their_mean_size": 0.0}, "rev-vdW-DF2 against r²SCAN+rVV10": {"on_each_member's_sign": {"agree": 1, "disagree": 0, "too_close_to_tell": 1}, "on_each_pair's_order": {"agree": 1, "disagree": 0}, "mean_difference": 0.11, "mean_absolute_difference_as_percent_of_the_mean_size": 33.3, "mean_absolute_difference_in_changes_between_members_as_percent_of_their_mean_size": 9.1}, "ωB97M-V against r²SCAN+rVV10": {"on_each_member's_sign": {"agree": 1, "disagree": 1}, "on_each_pair's_order": {"agree": 1, "disagree": 0}, "mean_difference": 0.35, "mean_absolute_difference_as_percent_of_the_mean_size": 106.1, "mean_absolute_difference_in_changes_between_members_as_percent_of_their_mean_size": 3.0}, "CCSD(T) on a cluster against r²SCAN+rVV10": {"on_each_member's_sign": {"agree": 1, "disagree": 1}, "on_each_pair's_order": {"agree": 1, "disagree": 0}, "mean_difference": 0.43, "mean_absolute_difference_as_percent_of_the_mean_size": 130.3, "mean_absolute_difference_in_changes_between_members_as_percent_of_their_mean_size": 3.0}, "RPBE against r²SCAN+rVV10": {"on_each_member's_sign": {"agree": 1, "disagree": 1}, "on_each_pair's_order": {"agree": 1, "disagree": 0}, "mean_difference": 0.775, "mean_absolute_difference_as_percent_of_the_mean_size": 234.8, "mean_absolute_difference_in_changes_between_members_as_percent_of_their_mean_size": 40.9}}}, {"quantity": "the adsorption energy, in eV", "methods_and_checks": ["Plane-wave PAW DFT on slabs in the DFT code, with no zero-point terms. A learned potential proposed the structures, r²SCAN+rVV10 converged them, and any other method is a single point on those. This sort of step missed our check against measurements. Against 4 measured apparent activation energies, of silanes with silica's OH and of water with Al–CH₃, with zero-point terms added, r²SCAN+rVV10 was off by 0.27 eV on average (31% of their mean size), and too low in 2. On the same structures the error was 0.26 eV (30%) in HSE06-D3(BJ), 0.28 eV (33%) in rev-vdW-DF2, 0.48 eV (56%) in RPBE. Of 5 differences over 0.3 eV between those cases, r²SCAN+rVV10 had the right sign in 3, and was off by 0.45 eV (55%) on average. One reference was measured in supercritical CO₂, and one is our slope through two measured rates. No barrier of a metal precursor, or on a nitride, was checked. As a rough test of energies, one molecule's ligand exchanges in r²SCAN+rVV10 released this share of a whole cycle's measured heat, which includes the film's condensation: 72% for Al₂O₃. RPBE has no dispersion term, so can put a state that dispersion binds, as it does a large adsorbed molecule, far too high. The methods' agreement is therefore also counted without it. A value “on a cluster” is a hybrid's on the slab, corrected to the named method on a cluster that is cut from it, and so isn't independent of that hybrid's."], "members": [{"member": "none", "r²SCAN+rVV10": -0.71, "CCSD(T) on a cluster": -0.65, "HSE06-D3(BJ)": -0.7, "rev-vdW-DF2": -0.66, "RPBE": -0.38, "ωB97M-V": -0.65}, {"member": "one H₂O from the gas, which passes the proton on", "note": "Its own record lists a doubt.", "r²SCAN+rVV10": -1.44, "CCSD(T) on a cluster": -1.28, "HSE06-D3(BJ)": -1.36, "rev-vdW-DF2": -1.31, "RPBE": -0.65, "ωB97M-V": -1.28}], "agreement": {"margin": 0.03, "all methods but CCSD(T) on a cluster and RPBE": {"on_each_member's_sign": {"agree": 2, "disagree": 0}, "on_each_pair's_order": {"agree": 1, "disagree": 0}}, "all methods": {"on_each_member's_sign": {"agree": 2, "disagree": 0}, "on_each_pair's_order": {"agree": 1, "disagree": 0}}, "HSE06-D3(BJ) against r²SCAN+rVV10": {"on_each_member's_sign": {"agree": 2, "disagree": 0}, "on_each_pair's_order": {"agree": 1, "disagree": 0}, "mean_difference": 0.045, "mean_absolute_difference_as_percent_of_the_mean_size": 4.2, "mean_absolute_difference_in_changes_between_members_as_percent_of_their_mean_size": 9.6}, "rev-vdW-DF2 against r²SCAN+rVV10": {"on_each_member's_sign": {"agree": 2, "disagree": 0}, "on_each_pair's_order": {"agree": 1, "disagree": 0}, "mean_difference": 0.09, "mean_absolute_difference_as_percent_of_the_mean_size": 8.4, "mean_absolute_difference_in_changes_between_members_as_percent_of_their_mean_size": 11.0}, "ωB97M-V against r²SCAN+rVV10": {"on_each_member's_sign": {"agree": 2, "disagree": 0}, "on_each_pair's_order": {"agree": 1, "disagree": 0}, "mean_difference": 0.11, "mean_absolute_difference_as_percent_of_the_mean_size": 10.2, "mean_absolute_difference_in_changes_between_members_as_percent_of_their_mean_size": 13.7}, "CCSD(T) on a cluster against r²SCAN+rVV10": {"on_each_member's_sign": {"agree": 2, "disagree": 0}, "on_each_pair's_order": {"agree": 1, "disagree": 0}, "mean_difference": 0.11, "mean_absolute_difference_as_percent_of_the_mean_size": 10.2, "mean_absolute_difference_in_changes_between_members_as_percent_of_their_mean_size": 13.7}, "RPBE against r²SCAN+rVV10": {"on_each_member's_sign": {"agree": 2, "disagree": 0}, "on_each_pair's_order": {"agree": 1, "disagree": 0}, "mean_difference": 0.56, "mean_absolute_difference_as_percent_of_the_mean_size": 52.1, "mean_absolute_difference_in_changes_between_members_as_percent_of_their_mean_size": 63.0}}}, {"quantity": "the reaction energy, in eV", "methods_and_checks": ["Plane-wave PAW DFT on slabs in the DFT code, with no zero-point terms. A learned potential proposed the structures, r²SCAN+rVV10 converged them, and any other method is a single point on those. This sort of step missed our check against measurements. Against 4 measured apparent activation energies, of silanes with silica's OH and of water with Al–CH₃, with zero-point terms added, r²SCAN+rVV10 was off by 0.27 eV on average (31% of their mean size), and too low in 2. On the same structures the error was 0.26 eV (30%) in HSE06-D3(BJ), 0.28 eV (33%) in rev-vdW-DF2, 0.48 eV (56%) in RPBE. Of 5 differences over 0.3 eV between those cases, r²SCAN+rVV10 had the right sign in 3, and was off by 0.45 eV (55%) on average. One reference was measured in supercritical CO₂, and one is our slope through two measured rates. No barrier of a metal precursor, or on a nitride, was checked. As a rough test of energies, one molecule's ligand exchanges in r²SCAN+rVV10 released this share of a whole cycle's measured heat, which includes the film's condensation: 72% for Al₂O₃. RPBE has no dispersion term, so can put a state that dispersion binds, as it does a large adsorbed molecule, far too high. The methods' agreement is therefore also counted without it. A value “on a cluster” is a hybrid's on the slab, corrected to the named method on a cluster that is cut from it, and so isn't independent of that hybrid's."], "members": [{"member": "none", "r²SCAN+rVV10": -1.42, "HSE06-D3(BJ)": -1.27, "rev-vdW-DF2": -1.34, "RPBE": -1.04, "ωB97M-V": -1.34}, {"member": "one H₂O from the gas, which passes the proton on", "note": "Its own record lists a doubt.", "r²SCAN+rVV10": -1.42, "HSE06-D3(BJ)": -1.27, "rev-vdW-DF2": -1.34, "RPBE": -1.04, "ωB97M-V": -1.34}], "agreement": {"margin": 0.03, "all methods but RPBE": {"on_each_member's_sign": {"agree": 2, "disagree": 0}, "on_each_pair's_order": {"agree": 0, "disagree": 0, "too_close_to_tell": 1}}, "all methods": {"on_each_member's_sign": {"agree": 2, "disagree": 0}, "on_each_pair's_order": {"agree": 0, "disagree": 0, "too_close_to_tell": 1}}, "HSE06-D3(BJ) against r²SCAN+rVV10": {"on_each_member's_sign": {"agree": 2, "disagree": 0}, "on_each_pair's_order": {"agree": 0, "disagree": 0, "too_close_to_tell": 1}, "mean_difference": 0.15, "mean_absolute_difference_as_percent_of_the_mean_size": 10.6, "mean_absolute_difference_in_changes_between_members_as_percent_of_their_mean_size": null}, "rev-vdW-DF2 against r²SCAN+rVV10": {"on_each_member's_sign": {"agree": 2, "disagree": 0}, "on_each_pair's_order": {"agree": 0, "disagree": 0, "too_close_to_tell": 1}, "mean_difference": 0.08, "mean_absolute_difference_as_percent_of_the_mean_size": 5.6, "mean_absolute_difference_in_changes_between_members_as_percent_of_their_mean_size": null}, "ωB97M-V against r²SCAN+rVV10": {"on_each_member's_sign": {"agree": 2, "disagree": 0}, "on_each_pair's_order": {"agree": 0, "disagree": 0, "too_close_to_tell": 1}, "mean_difference": 0.08, "mean_absolute_difference_as_percent_of_the_mean_size": 5.6, "mean_absolute_difference_in_changes_between_members_as_percent_of_their_mean_size": null}, "RPBE against r²SCAN+rVV10": {"on_each_member's_sign": {"agree": 2, "disagree": 0}, "on_each_pair's_order": {"agree": 0, "disagree": 0, "too_close_to_tell": 1}, "mean_difference": 0.38, "mean_absolute_difference_as_percent_of_the_mean_size": 26.8, "mean_absolute_difference_in_changes_between_members_as_percent_of_their_mean_size": null}}}]}